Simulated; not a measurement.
{"series": "Crystals of Sn with 2 ligands bound by 1 C, 1 ligand bound by 1 Cl, 1 ligand bound by 2 S", "what_changes": "the ligands, or the crystal's form", "about": "These values are gathered from the members' own records, and the series may have further members that aren't given here. A pair of members is compared in the methods that have both. The methods disagree on it if two put it in opposite orders, each by more than any stated margin, and it's otherwise too close to tell if one is within that margin. Signs are counted likewise. A percentage is null where the mean size is within the margin. Agreement between methods doesn't show that they're right.", "quantities": [{"quantity": "the static energy of sublimation, in kJ/mol", "methods_and_checks": ["Plane-wave PAW DFT in VASP 6.6.1, at 520 eV, without spin–orbit coupling. rev-vdW-DF2 relaxed the crystal, with its cell and in its starting symmetry unless a mode at Γ proved clearly unstable, and the free molecule. r²SCAN-D4, r²SCAN+rVV10 and, in all but the dearest crystals, PBE0-D4 are single points on those structures. The compound is taken to stay this crystal and to evaporate whole: melting, other crystal forms, the loss of a ligand and decomposition weren't calculated, so a value doesn't show that it can be sublimed. In a check against measurements, rev-vdW-DF2 met our marks for enthalpies and temperatures, but missed our mark for changes between like compounds. They're mostly halides, carbonyls, cyclopentadienyls and β-diketonates, with no amide or alkoxide. Some vibrations, single points and gases' shapes were redone after its first scores. On 69 measured crystals the enthalpy's mean error was 13% in rev-vdW-DF2, 13% in r²SCAN-D4, 19% in r²SCAN+rVV10 and 11% in PBE0-D4, with biases of +8%, +3%, +17% and +3%. Part of that is the measurements', as two of one compound differ by 13% on average, in the 39 that have several. In rev-vdW-DF2 the change between 92 like pairs was off by 14 kJ/mol (81% of its mean size), with the right sign in 40 of the 53 changes of 10 kJ/mol or more. On 29, the kelvins at which a measured pressure is reached were off by 8%, 12%, 8% and 12%, in that order of methods, and the pressures by a mean 1.0, 1.6, 1.0 and 1.7 powers of ten. For the 16 metal-organics, hypothetical packings included, log10 of the calculated pressure over the measured one averaged +1.2, +1.9, +0.1 and +2.4, and 9 M(acac)3's entropies of sublimation were 12 to 20% too high, which r²SCAN+rVV10's high enthalpies offset. Hypothetical packings were off by 24% in 25 enthalpies and 15% in 6 temperatures, in rev-vdW-DF2. The worst temperature, ZrBr4's, was off by -44%."], "members": [{"member": "Sn(C5H8NS2)(Me)2Cl (C5H8NS2 is S=C([S-])N1CCCC1; Me is [CH3-]) in P-1, COD 2006519", "rev-vdW-DF2": 127.9, "r²SCAN-D4": 115.9, "r²SCAN+rVV10": 128.9, "PBE0-D4": 118.0}, {"member": "Sn(tBu)2(S2CNMe2)Cl (tBu is C[C-](C)C; S2CNMe2 is CN(C)C(=S)[S-]) in P2_1/c, COD 2208092", "rev-vdW-DF2": 136.4, "r²SCAN-D4": 120.9, "r²SCAN+rVV10": 137.1, "PBE0-D4": 118.6}, {"member": "Sn(C5H8NS2)(tBu)2Cl (C5H8NS2 is S=C([S-])N1CCCC1; tBu is C[C-](C)C) in P2_1/c, COD 2217370", "rev-vdW-DF2": 137.9, "r²SCAN-D4": 121.1, "r²SCAN+rVV10": 137.8, "PBE0-D4": 119.0}], "agreement": {"margin": 2.0, "all methods": {"on_each_member's_sign": {"agree": 3, "disagree": 0}, "on_each_pair's_order": {"agree": 0, "disagree": 0, "too_close_to_tell": 3}}, "r²SCAN-D4 against rev-vdW-DF2": {"on_each_member's_sign": {"agree": 3, "disagree": 0}, "on_each_pair's_order": {"agree": 2, "disagree": 0, "too_close_to_tell": 1}, "mean_difference": -14.8, "mean_absolute_difference_as_percent_of_the_mean_size": 11.0, "mean_absolute_difference_in_changes_between_members_as_percent_of_their_mean_size": 48.0}, "r²SCAN+rVV10 against rev-vdW-DF2": {"on_each_member's_sign": {"agree": 3, "disagree": 0}, "on_each_pair's_order": {"agree": 2, "disagree": 0, "too_close_to_tell": 1}, "mean_difference": 0.533, "mean_absolute_difference_as_percent_of_the_mean_size": 0.4, "mean_absolute_difference_in_changes_between_members_as_percent_of_their_mean_size": 11.0}, "PBE0-D4 against rev-vdW-DF2": {"on_each_member's_sign": {"agree": 3, "disagree": 0}, "on_each_pair's_order": {"agree": 0, "disagree": 0, "too_close_to_tell": 3}, "mean_difference": -15.5, "mean_absolute_difference_as_percent_of_the_mean_size": 11.6, "mean_absolute_difference_in_changes_between_members_as_percent_of_their_mean_size": 90.0}}}]}